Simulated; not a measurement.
{"material": "amorphous SiO₂/largely crystalline HfO₂ with an oxide layer of 50% Gd and 50% Zr", "family": "dipole layers between amorphous silica and largely crystalline hafnia", "design": {"dopant": "Gd", "codopant": "Zr", "share": 50}, "added_cations_1e14_per_cm2": {"Gd": 3.63, "Zr": 3.63}, "method": "Learned potentials made this structure. NEP89 quenched the two films, and PET-MAD relaxed them, and then, with every mass set to 25 u, melted the middle of the stack at 5000 K, held it at 3200 K for 4.5 ps, cooled it to 1400 K in 9 ps and then to 100 K, and relaxed it. r²SCAN in VASP at 420 eV (PAW, Γ point, dipole correction) then relaxed it for up to 12 steps, towards 0.12 eV/Å. Atoms tagged 0 stayed where the potentials put them, and those tagged 2 moved as one body. A threshold shift is the vacuum step of a blank, which is the same stack with a layer of HfO₂, less this stack's. The learned potential is poor for open 4f shells, so it melted Y in place of Gd, and only the DFT relaxation tells the two apart. There Gd is trivalent, with its 4f electrons held in the core, so their levels are left out of the gap. Our DFT code has no PAW file of Eu, Gd or Yb with 4f in the core, so VASP calculated these cells. The undoped ones are our DFT code's.", "check_against_measurements": "This method missed its check: for six elements, differences between mean shifts were 0.32 V off, where 0.25 was allowed and predicting no change gives 0.44. That supports a large change's direction, and not its size. The other quantities are unchecked. Measured with Gd alone, in other stacks: about −0.35 V from a cap of unknown dose, though +0.11 V without the gate's silicon overlayer (Caraveo-Frescas et al., Applied Physics Letters, 2012). No measured shift was compared for Zr.", "limits": "There is no silicon channel, gate metal or fixed charge, and the layer was put at the interface by hand. The potentials have no explicit long-range electrostatics. PET-MAD's energies favour large dipoles more than r²SCAN's do, so it probably exaggerates differences between layers. The slab's free faces can set its gap. The melt's height is fixed by an assumed volume for each oxide, which the added thickness mostly repeats.", "note": "This is one small glass. Its step scatters from glass to glass by 0.6 to 1.2 V, depending on the layer, so only the mean of many is a prediction. A state's shares are of its weight inside VASP's PAW spheres, and another division would give other shares.", "zero_of_the_shifts": "The blank only adds HfO₂ to HfO₂, which should shift nothing, yet its vacuum step lies 0.26 ± 0.05 V from that of the stack with no layer, for an unknown cause. So the zero of these shifts is unsure by about that much, and those from the blank were mostly more negative than the measured ones. This layer's mean shift is negative from the blank and positive from the stack with no layer, so the calculation doesn't show which way it moves a threshold.", "threshold_shift_of_all_cells_V": {"mean": -0.202, "standard_error": 0.063, "cells": 128, "mean_from_the_stack_with_no_layer": 0.063}, "r2SCAN": {"vacuum_step_hafnia_less_silica_eV": -1.598, "slab_gap_eV": 4.364, "highest_filled_state_shares": {"O": 0.93, "Si": 0.0, "Hf": 0.07, "Gd": 0.0, "Zr": 0.0}, "lowest_empty_state_shares": {"O": 0.15, "Si": 0.0, "Hf": 0.72, "Gd": 0.03, "Zr": 0.11}, "threshold_shift_V": -0.01, "largest_force_left_eV_per_angstrom": 0.112, "dopants": {"Gd": {"effective_coordination_number": 5.11, "oxygen_bond_angstrom": 2.282, "share_of_its_oxygens_on_Si": 0.31, "share_of_its_oxygens_on_Hf": 0.62}, "Zr": {"effective_coordination_number": 4.99, "oxygen_bond_angstrom": 2.067, "share_of_its_oxygens_on_Si": 0.29, "share_of_its_oxygens_on_Hf": 0.47}}, "Si_O_Si_bridges": 42, "oxygens_on_one_Si": 12, "O_O_bonds": 0}, "structure_from_the_learned_potentials": {"cell_angstrom": [10.5, 10.5, 29.0], "elements": "O O O Si O Si O Si O O O Si Si O Si O Si O O Si O O O Si Si O O O Si Si O Si O Si O Si O Si O Si O O Si O Si O O O O Si O O O O O O O O O O Si O Si O Si O O O O O Si O Hf Hf O Hf O O O O O O Hf O Hf Hf O Hf O Hf O O O O O Hf Hf Hf O O Hf O Hf O O O O Hf Hf O O O Hf O O O Hf O O Hf O O O Hf O O O O O O Hf O Hf O O O Hf O O Hf O O Hf O O O Gd O O O O O Gd O O O Zr O Zr O Gd O O Gd Zr Zr", "tags": "1110100110100011111010010000001110010101011001001011010100111100100011102221121221221211112211121112121211212121221211222122212121112122121212211111111111111111111111", "positions_angstrom": [[2.898, 5.687, 9.813], [3.105, 0.588, 12.199], [4.501, 0.536, 9.703], [3.048, 6.274, 8.334], [5.975, 6.252, 9.906], [3.704, 4.766, 5.869], [3.866, 1.414, 7.379], [3.582, 10.344, 10.849], [9.196, 9.484, 14.484], [5.513, 8.206, 5.254], [6.814, 7.849, 12.058], [8.765, 9.824, 6.187], [5.03, 0.634, 8.196], [2.208, 0.648, 5.43], [1.105, 6.678, 14.741], [4.808, 9.399, 11.563], [5.669, 7.405, 8.839], [7.575, 10.161, 11.125], [8.591, 1.555, 9.684], [8.962, 6.721, 6.378], [3.982, 5.314, 13.961], [8.94, 5.704, 7.658], [10.147, 10.12, 5.342], [2.597, 4.841, 13.136], [7.987, 1.631, 8.173], [7.657, 6.452, 5.407], [0.04, 3.918, 8.815], [5.44, 9.821, 7.304], [5.764, 9.775, 5.697], [8.961, 4.293, 8.454], [1.29, 8.277, 14.856], [6.402, 9.04, 11.1], [0.898, 1.412, 8.927], [3.611, 1.467, 5.779], [2.461, 5.691, 5.266], [3.841, 5.808, 15.531], [8.666, 0.412, 7.376], [7.479, 4.247, 13.253], [1.766, 6.825, 7.512], [0.98, 10.302, 9.038], [6.324, 6.992, 7.451], [7.87, 4.398, 9.659], [3.528, 4.236, 10.234], [6.371, 1.542, 8.246], [6.106, 6.777, 5.846], [9.668, 0.896, 12.031], [8.414, 3.063, 7.524], [5.112, 5.533, 5.443], [2.266, 9.823, 9.972], [1.471, 6.856, 5.904], [6.281, 8.722, 9.508], [10.093, 9.886, 9.841], [4.819, 0.511, 5.102], [3.264, 4.288, 11.81], [8.879, 8.308, 6.783], [5.117, 3.909, 10.019], [3.632, 4.993, 7.489], [3.628, 3.132, 5.456], [1.578, 6.121, 13.241], [9.012, 3.775, 13.089], [8.997, 0.319, 10.677], [7.403, 7.645, 15.917], [1.202, 9.896, 5.849], [1.726, 8.403, 5.369], [6.459, 4.797, 10.348], [1.096, 9.805, 7.453], [4.09, 7.516, 8.532], [7.354, 10.024, 5.37], [6.754, 4.813, 11.928], [2.624, 3.166, 9.45], [1.03, 2.874, 9.583], [10.402, 6.494, 5.636], [4.095, 9.356, 23.464], [9.352, 9.351, 23.476], [5.242, 0.602, 23.898], [8.005, 9.27, 19.797], [6.956, 5.943, 17.919], [0.316, 2.35, 22.079], [2.405, 0.32, 15.678], [5.567, 5.854, 22.079], [5.238, 4.105, 23.893], [6.939, 7.57, 20.193], [4.091, 5.852, 23.463], [8.098, 2.351, 21.893], [5.899, 2.919, 15.65], [1.433, 0.602, 22.361], [9.564, 0.125, 19.946], [2.92, 0.173, 17.674], [0.163, 1.527, 14.838], [0.288, 4.322, 18.451], [0.318, 9.352, 22.081], [8.093, 5.854, 21.892], [6.927, 0.594, 20.202], [6.752, 4.423, 20.096], [3.997, 4.065, 19.752], [1.428, 7.601, 22.357], [5.479, 4.58, 18.53], [6.05, 0.868, 18.299], [7.389, 5.515, 14.307], [2.802, 0.607, 23.837], [2.873, 2.348, 19.804], [10.495, 7.597, 23.891], [8.196, 5.869, 19.673], [5.237, 7.603, 23.894], [2.42, 2.146, 17.802], [1.699, 7.623, 20.232], [8.056, 0.603, 23.854], [8.44, 5.797, 16.159], [4.092, 2.352, 23.466], [7.145, 9.531, 17.956], [2.841, 5.849, 21.874], [1.691, 0.575, 20.139], [1.429, 4.1, 22.359], [2.846, 9.363, 21.876], [4.704, 9.917, 17.275], [5.573, 9.355, 22.084], [8.892, 2.077, 19.94], [7.817, 2.034, 18.334], [2.798, 4.104, 23.832], [9.35, 2.348, 23.476], [0.313, 5.85, 22.076], [4.442, 6.442, 18.738], [8.052, 7.603, 23.849], [6.683, 4.103, 22.375], [10.495, 4.099, 23.893], [6.596, 3.03, 13.81], [2.845, 2.35, 21.875], [9.343, 4.156, 19.983], [2.799, 7.604, 23.826], [4.235, 0.944, 19.264], [0.644, 9.28, 19.64], [9.428, 5.742, 17.983], [9.347, 5.849, 23.475], [9.391, 0.127, 16.747], [8.052, 4.102, 23.849], [8.102, 9.36, 21.893], [2.797, 5.892, 19.737], [10.499, 0.6, 23.896], [4.59, 7.226, 15.663], [6.687, 0.604, 22.378], [9.522, 7.999, 19.552], [5.572, 2.353, 22.085], [6.682, 7.604, 22.376], [2.232, 5.886, 15.699], [5.455, 2.731, 17.715], [4.664, 4.686, 16.388], [6.157, 7.318, 13.932], [1.772, 5.566, 18.174], [6.011, 9.529, 14.451], [10.115, 6.257, 15.199], [7.866, 3.801, 16.239], [1.739, 3.58, 13.728], [5.672, 7.82, 17.537], [1.546, 4.012, 20.214], [6.911, 1.177, 16.112], [10.289, 2.279, 18.498], [10.462, 2.492, 12.871], [4.208, 2.102, 15.012], [9.169, 2.206, 16.723], [1.318, 9.478, 17.77], [4.13, 0.168, 14.073], [0.688, 2.995, 11.145], [0.141, 3.65, 16.502], [2.011, 2.649, 15.671], [7.668, 9.748, 15.656], [0.352, 9.984, 15.481]]}, "structure_after_r2SCAN": {"cell_angstrom": [10.5, 10.5, 29.0], "elements": "O O O Si O Si O Si O O O Si Si O Si O Si O O Si O O O Si Si O O O Si Si O Si O Si O Si O Si O Si O O Si O Si O O O O Si O O O O O O O O O O Si O Si O Si O O O O O Si O Hf Hf O Hf O O O O O O Hf O Hf Hf O Hf O Hf O O O O O Hf Hf Hf O O Hf O Hf O O O O Hf Hf O O O Hf O O O Hf O O Hf O O O Hf O O O O O O Hf O Hf O O O Hf O O Hf O O Hf O O O Gd O O O O O Gd O O O Zr O Zr O Gd O O Gd Zr Zr", "tags": "1110100110100011111010010000001110010101011001001011010100111100100011102221121221221211112211121112121211212121221211222122212121112122121212211111111111111111111111", "positions_angstrom": [[2.902, 5.662, 9.81], [3.014, 0.488, 12.186], [4.485, 0.503, 9.698], [3.048, 6.274, 8.334], [5.98, 6.188, 9.901], [3.704, 4.766, 5.869], [3.866, 1.414, 7.379], [3.549, 10.303, 10.826], [8.933, 9.127, 14.38], [5.513, 8.206, 5.254], [6.694, 7.736, 12.107], [8.765, 9.824, 6.187], [5.03, 0.634, 8.196], [2.208, 0.648, 5.43], [0.977, 6.317, 14.833], [4.784, 9.38, 11.575], [5.668, 7.36, 8.85], [7.583, 10.042, 11.164], [8.555, 1.473, 9.701], [8.962, 6.721, 6.378], [3.899, 5.048, 14.018], [8.94, 5.704, 7.658], [10.147, 10.12, 5.342], [2.533, 4.571, 13.166], [7.987, 1.631, 8.173], [7.657, 6.452, 5.407], [0.04, 3.918, 8.815], [5.44, 9.821, 7.304], [5.764, 9.775, 5.697], [8.961, 4.293, 8.454], [1.121, 7.926, 14.882], [6.376, 8.954, 11.144], [0.845, 1.371, 8.97], [3.611, 1.467, 5.779], [2.461, 5.691, 5.266], [3.744, 5.438, 15.619], [8.666, 0.412, 7.376], [7.355, 3.961, 13.266], [1.766, 6.825, 7.512], [0.953, 10.257, 9.029], [6.324, 6.992, 7.451], [7.869, 4.363, 9.671], [3.501, 4.193, 10.216], [6.371, 1.542, 8.246], [6.106, 6.777, 5.846], [9.753, 0.684, 11.974], [8.414, 3.063, 7.524], [5.112, 5.533, 5.443], [2.246, 9.768, 9.944], [1.471, 6.856, 5.904], [6.266, 8.666, 9.547], [10.055, 9.775, 9.765], [4.819, 0.511, 5.102], [3.213, 4.198, 11.79], [8.879, 8.308, 6.783], [5.088, 3.863, 10.004], [3.632, 4.993, 7.489], [3.628, 3.132, 5.456], [1.448, 5.789, 13.326], [8.861, 3.439, 13.054], [8.983, 0.193, 10.638], [7.317, 7.242, 16.035], [1.202, 9.896, 5.849], [1.726, 8.403, 5.369], [6.442, 4.726, 10.353], [1.096, 9.805, 7.453], [4.09, 7.516, 8.532], [7.354, 10.024, 5.37], [6.682, 4.667, 11.96], [2.587, 3.132, 9.435], [0.996, 2.846, 9.59], [10.402, 6.494, 5.636], [3.943, 8.87, 23.545], [9.2, 8.865, 23.557], [5.09, 0.117, 23.979], [7.929, 8.822, 19.886], [6.804, 5.444, 17.992], [0.163, 1.865, 22.161], [2.251, -0.073, 15.658], [5.415, 5.369, 22.16], [5.086, 3.619, 23.974], [6.84, 7.11, 20.251], [3.939, 5.366, 23.545], [7.946, 1.865, 21.974], [5.838, 2.53, 15.707], [1.281, 0.117, 22.443], [9.448, -0.317, 20.05], [2.861, -0.254, 17.594], [0.088, 1.236, 14.726], [0.129, 3.868, 18.545], [0.166, 8.866, 22.162], [7.941, 5.368, 21.974], [6.768, 0.111, 20.298], [6.573, 3.95, 20.172], [3.823, 3.554, 19.798], [1.276, 7.115, 22.439], [5.296, 4.113, 18.609], [5.924, 0.43, 18.419], [7.348, 5.184, 14.372], [2.65, 0.121, 23.918], [2.674, 1.837, 19.877], [10.343, 7.111, 23.972], [8.012, 5.361, 19.756], [5.085, 7.117, 23.976], [2.254, 1.672, 17.876], [1.542, 7.103, 20.346], [7.904, 0.117, 23.936], [8.319, 5.4, 16.258], [3.94, 1.866, 23.547], [7.098, 9.157, 18.042], [2.688, 5.363, 21.956], [1.501, 0.16, 20.336], [1.277, 3.615, 22.44], [2.694, 8.878, 21.957], [4.693, 9.557, 17.29], [5.421, 8.87, 22.166], [8.781, 1.611, 20.036], [7.711, 1.542, 18.421], [2.646, 3.618, 23.913], [9.198, 1.862, 23.557], [0.161, 5.364, 22.157], [4.287, 5.956, 18.854], [7.9, 7.117, 23.93], [6.531, 3.617, 22.456], [10.342, 3.614, 23.975], [6.4, 2.799, 13.829], [2.693, 1.864, 21.956], [9.184, 3.689, 20.081], [2.646, 7.119, 23.908], [4.08, 0.504, 19.3], [0.588, 8.821, 19.766], [9.269, 5.286, 18.092], [9.195, 5.363, 23.556], [9.413, -0.302, 16.68], [7.9, 3.616, 23.93], [7.95, 8.874, 21.975], [2.64, 5.386, 19.827], [10.347, 0.114, 23.977], [4.53, 6.827, 15.803], [6.535, 0.118, 22.46], [9.446, 7.611, 19.577], [5.42, 1.867, 22.166], [6.53, 7.118, 22.457], [2.132, 5.541, 15.773], [5.391, 2.286, 17.76], [4.512, 4.244, 16.44], [6.048, 6.94, 13.937], [1.654, 5.04, 18.24], [5.883, 9.133, 14.539], [10.011, 5.849, 15.323], [7.755, 3.406, 16.291], [1.75, 3.257, 13.733], [5.578, 7.393, 17.706], [1.382, 3.536, 20.306], [6.932, 0.83, 16.088], [10.152, 1.837, 18.593], [10.436, 2.305, 12.843], [4.164, 1.667, 15.12], [9.018, 1.765, 16.808], [1.479, 8.97, 18.036], [4.017, -0.177, 14.036], [0.636, 2.962, 11.148], [0.001, 3.205, 16.599], [1.914, 2.303, 15.732], [7.52, 9.341, 15.726], [0.142, 9.689, 15.184]]}, "run_times": ["melt and quench of 2 cells with the learned potential PET-MAD, 64 runs (166 atoms): 2,068 to 4,930 s each on 4 vCPUs (AMD EPYC, Intel Xeon).", "r²SCAN relaxation in VASP, 128 runs (166 atoms): 1,004 to 11,550 s each on 16 vCPUs (AMD EPYC, Intel Xeon).", "HSE06 single point in VASP, 4 runs (166 atoms): 1,607 to 2,056 s each on 16 vCPUs (AMD EPYC, Intel Xeon)."]}